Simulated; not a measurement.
{"title": "Selective deposition: a molecule's loss from a full layer of HCOOH [formic acid] on bare Mo(110), by heat", "notation": "A star marks what is bound to the surface. Where an atom or a bond is called the face's, it may be the layer's.", "scope": "Only a few sorts of loss were searched, and “the by-product” is whatever leaves the layer. The molecule's going back as it came isn't among them. What a scission leaves on the metal wasn't followed further. No other isomer of what leaves was searched.", "series": [{"series": "Selective deposition: a molecule's loss from a layer of HCOOH [formic acid] on each surface, by heat", "what_changes": "the surface"}, {"series": "Selective deposition: a molecule's loss from a layer of each inhibitor on bare Mo(110), by heat", "what_changes": "the inhibitor"}], "method": {"slab": "The slab was cut from the bulk crystal, with 4 atomic layers. The lowest 2 are held at the bulk's places. Its pattern was then repeated in a wider cell. It carries a layer of CHO₂ from HCOOH, held by O–Mo bonds (HCOOH → CHO₂* + ½ H₂), with 11 in the cell, or 7.2 per nm². Learned potentials proposed that packing, and it's full by our own criterion. For each sort of loss up to three molecules were tried, from the half that the potential finds better held (or the nearest pairs, for a disulfide), and the easiest is given. A weaker one may go sooner, and the last ones later. For this record DFT relaxed all but the 44 held atoms of the slab's 132 (Mo₈₈C₁₁H₁₁O₂₂), in a periodic cell of 12.96 by 13.34 Å at 117° (1.54 nm²) that is 25 Å high.", "dft": "Plane-wave PAW DFT, with a cutoff of 540 eV (around which the plane waves fade out), a 2×2 mesh of k-points shifted from Γ by 0.5 and 0.5 of a step, Gaussian smearing of 0.2 eV and a dipole correction. Each gas is one molecule in a box, at the same cutoff. Structures were converged on r²SCAN+rVV10's own forces, to 0.03 eV/Å unless a doubt says otherwise, by our optimiser, in which a learned potential only chooses the next point. Each energy is then a single point with a search for lower electronic states, magnetic ones included. The values in optB88-vdW, rev-vdW-DF2 and RPBE are such single points on r²SCAN+rVV10's structures, and not those methods' own minima or saddles. RPBE has no dispersion term, so can put a state that dispersion binds, as it does a large adsorbed molecule, far too high.", "search_for_reactions": "The sorts of reaction were chosen by rule, from the molecule's groups and the face's sites. Each was searched with the potential PET-MAD (PET-MAD-S 1.6, learned from r²SCAN without spin), with D3(BJ) added, from many conformers at a few sites of each kind, by climbing from half-made bonds and by driving them. DFT followed the likeliest paths of the likeliest sorts, going by their tops and by how firmly their products are held. A product is its own path's, and a lower one may lie at another site. A saddle has a negative curvature in DFT, and was followed down on both sides. No barrier was searched for between the layer and a path's own start. A lower path, or another reaction altogether, may exist.", "warnings": "The optimiser's points go through the program's interface for dynamics, which can warn of a trajectory's energy whenever the search jumps to an unrelated structure. A real change of electronic state at a given structure shows against its single point, and is then listed as a doubt.", "states": "All of these are r²SCAN+rVV10's, unless a key names another method. An atom's number is its place in the cell, and a bonded neighbour is any atom within about 1.3 times the sum of the covalent radii, which at a saddle can be a mere contact. Energies count from the surface before the step, with any arriving gas far away. An imaginary wavenumber is from DFT's curvature along a direction that the optimiser's model gave, so its size is a lower limit. Where a molecule has no bound empty level, its LUMO is a state of its box. The dipole is the whole cell's, and is positive where its positive end is on top. Lists of vibrations hold the other atoms still, and so can give a smaller imaginary one. Positions are those of the molecule and the atoms that hold it, with the vacuum along +z."}, "known_errors": ["This method's transition states missed our check against measurements: r²SCAN+rVV10 put 18 of 19, mostly of small molecules on silicon and metals, lower against the gas than experiments do, and was off by 0.38 eV on average (76% of their mean size, or 3.7 decades in a rate at 250 °C), and rev-vdW-DF2 by 0.30 eV (59%). A second check judged r²SCAN+rVV10's mean errors by pass marks that we fixed beforehand. Its measurements are mostly of small molecules, and its desorptions mostly of weakly bound ones, near 200 K. The 55 free-energy barriers to desorption from metals were 22% off, mostly too high, which passes, but is no better than guessing one value for all (rev-vdW-DF2 was 30% off, mostly too low, and misses). Without Au and Ag r²SCAN+rVV10's error is 32%, which would miss. The 31 on bare oxides and graphite were 18% off, which passes (rev-vdW-DF2 was 29% off, and misses). The 20 prefactors of desorption were 1.5 decades off, mostly too high, which only just passes, but is no better than guessing one value for all. The 16 free-energy barriers to a first reaction on metals were 26% off, mostly too low, which misses (rev-vdW-DF2 was 26% off, mostly too low, and misses). The 14 free-energy barriers to a layer's decomposition on metals were 51% off, mostly too high, which misses, and is no better than guessing one value for all (rev-vdW-DF2 was 50% off, and misses). The worst was four times too high, in a perfect layer that left its fragments no free site, and 3 more layers gave no value. The 10 chances that a precursor reacts at a collision were 4.2 decades off, too high in 8, which misses, and is no better than guessing one value for all (rev-vdW-DF2 was 4.0 decades off, too high in 8, and misses). About half of those references are our estimates from the dose that saturates a face, whereas the calculation is for its best site. The 12 chances that H₂ or CH₄ reacts at a collision with a metal were 1.6 decades off, too high in 12, which passes (rev-vdW-DF2 was 1.0 decades off, too high in 10, and passes). The 43 full layers' densities were 27% off, which misses. On metals the outcome was right for 42 of 43 molecules that react on heating, and 18 of 27 that leave whole, which misses. Another 5 of its slowest cases hadn't ended. No rate was checked for a precursor of Mo, Ru or Hf, on a native oxide, or for any precursor on a layer.", "Outside the rates, energies are electronic ones, extrapolated to no smearing, with no zero-point, thermal or entropy terms and no spin–orbit coupling. They hold for this slab and coverage, and the slab's size wasn't varied for this case.", "The layer is one small, perfect patch, and its neighbours' rearranging adds noise to every energy. A molecule beside a gap, a step or an earlier loss may go much sooner. One that has made further bonds to the face or to its neighbours, which this layer leaves out, may go much later.", "These are calculated steps on ideal slabs, and no forecast of whether or where a film grows, even where the methods agree. A rule that we built on such steps called 22 of 50 published cases of selective deposition rightly (44%), where always saying “no selectivity” gets 25."], "doubts": ["Some of these results are doubtful; see the notes after them."], "reactions": [{"sort": "C–H scission", "equation": "CHO₂* → H* + CO₂", "reacting_bonds": {"where_the_path's_search_began": "with the H brought to a Mo atom bonded to ten Mo and one O, for the third molecule that was tried", "bonds_to_break": ["C126–H128"], "pairs_that_the_search_drew_together": ["H128–Mo68"], "bonds_free_to_break_or_stay": ["O125–Mo68", "O127–Mo69"]}, "outcome": "One saddle was found on the path.", "doubts": ["Some of these results are doubtful; see the notes after them."], "values": [{"quantity": "energy of the highest saddle, from the surface before it", "eV": {"r²SCAN+rVV10": 1.57, "optB88-vdW": 1.57, "rev-vdW-DF2": 1.48, "RPBE": 1.42}, "agreement": "The slab's 3 methods with dispersion agree on the sign, and span 0.09 eV, or 6% of r²SCAN+rVV10's value. RPBE, without dispersion, has the same sign as r²SCAN+rVV10."}, {"quantity": "reaction energy with all the products on the surface, from the surface before it", "eV": {"r²SCAN+rVV10": 0.63, "optB88-vdW": 0.86, "rev-vdW-DF2": 0.73, "RPBE": 0.79}, "agreement": "The slab's 3 methods with dispersion agree on the sign, and span 0.23 eV, or 37% of r²SCAN+rVV10's value. RPBE, without dispersion, has the same sign as r²SCAN+rVV10."}, {"quantity": "reaction energy with the by-product in the gas, from the surface before it", "eV": {"r²SCAN+rVV10": 2.0, "optB88-vdW": 1.93, "rev-vdW-DF2": 1.82, "RPBE": 0.65}, "agreement": "The slab's 3 methods with dispersion agree on the sign, and span 0.18 eV, or 9% of r²SCAN+rVV10's value. RPBE, without dispersion, has the same sign as r²SCAN+rVV10."}, {"quantity": "desorption energy of the by-product, which includes the surface's relaxation afterwards, with no barrier searched for", "eV": {"r²SCAN+rVV10": 1.36, "optB88-vdW": 1.08, "rev-vdW-DF2": 1.09, "RPBE": -0.14}, "agreement": "The slab's 3 methods with dispersion agree on the sign, and span 0.28 eV, or 21% of r²SCAN+rVV10's value. RPBE, without dispersion, has the opposite sign to r²SCAN+rVV10."}], "states": [{"state": "the path's start", "is": "a minimum", "energy_eV": 1.07, "lengths_Å": {"C126–H128": 1.15, "H128–Mo68": 2.22, "O125–Mo68": 4.19, "O127–Mo69": 2.04}}, {"state": "the saddle", "is": "a saddle", "energy_eV": 1.57, "lengths_Å": {"C126–H128": 1.46, "H128–Mo68": 1.79, "O125–Mo68": 3.22, "O127–Mo69": 2.04}, "imaginary_wavenumber_per_cm": 644, "bonded_neighbours_Å": {"Mo68": "H128 1.79, C126 2.37, 10 Mo at 2.62 to 3.16", "Mo69": "O127 2.04, 10 Mo at 2.64 to 3.17", "O125": "C126 1.21", "C126": "O125 1.21, O127 1.31, Mo68 2.37", "O127": "C126 1.31, Mo69 2.04", "H128": "Mo68 1.79"}, "bader_charges_e": {"Mo68": 0.24, "Mo69": 0.41, "O125": -1.19, "C126": 1.55, "O127": -1.17, "H128": -0.17}, "work_function_eV": 3.66, "dipole_e_Å": 0.99}, {"state": "the path's end", "is": "a minimum", "energy_eV": 0.63, "lengths_Å": {"C126–H128": 2.27, "H128–Mo68": 1.88, "O125–Mo68": 2.26, "O127–Mo69": 2.21}, "bonded_neighbours_Å": {"Mo68": "H128 1.88, C126 2.22, O125 2.26, 10 Mo at 2.69 to 3.24", "Mo69": "O127 2.21, C126 2.24, 10 Mo at 2.64 to 3.17", "O125": "C126 1.24, Mo68 2.26", "C126": "O125 1.24, O127 1.25, Mo68 2.22, Mo69 2.24", "O127": "C126 1.25, Mo69 2.21", "H128": "Mo86 1.83, Mo68 1.88, Mo87 1.88"}, "bader_charges_e": {"Mo68": 0.49, "Mo69": 0.41, "O125": -1.16, "C126": 1.41, "O127": -1.17, "H128": -0.41}, "work_function_eV": 3.47, "dipole_e_Å": 1.15, "other_bonds_since_the_reactants": "Mo68–C126, Mo69–C126, Mo86–H128 and Mo87–H128 formed"}, {"state": "the surface after the step", "is": "a minimum", "lengths_Å": {"H128–Mo68": 1.87}, "bonded_neighbours_Å": {"Mo68": "H128 1.87, 10 Mo at 2.61 to 3.19", "Mo69": "10 Mo at 2.59 to 3.14", "H128": "Mo68 1.87, Mo86 1.95, Mo87 1.96"}, "bader_charges_e": {"Mo68": 0.17, "Mo69": 0.06, "H128": -0.43}, "work_function_eV": 3.27, "dipole_e_Å": 1.33, "other_bonds_since_the_reactants": "Mo86–H128 and Mo87–H128 formed"}, {"state": "the leaving gas", "is": "a molecule of CO₂", "bonded_neighbours_Å": {"O125": "C126 1.16", "C126": "O125 1.16, O127 1.16", "O127": "C126 1.16"}, "bader_charges_e": {"O125": -1.17, "C126": 2.34, "O127": -1.17}, "homo_lumo_gap_eV": {"r²SCAN+rVV10": 9.0}}], "vibrations_at_its_top": {"method": "r²SCAN+rVV10, harmonic, with imaginary wavenumbers written as negative", "moving_atoms": "CHMoO2", "zero_point_energy_less_the_reactants_eV": -0.19, "wavenumbers_per_cm": [1721, 1674, 1030, 812, 738, 598, 347, 237, 215, 181, 167, 156, 143, 115, -648]}, "positions_Å": {"the saddle": "Mo68 4.25 11.30 12.58; Mo69 3.78 8.63 12.66; O125 4.08 11.02 15.79; C126 4.20 10.38 14.77; O127 4.08 9.09 14.63; H128 5.31 10.84 13.95", "the surface after the step": "Mo68 4.19 11.33 12.53; Mo69 3.81 8.62 12.52; Mo86 6.87 11.89 12.67; Mo87 6.48 9.11 12.69; H128 5.62 10.66 13.53"}, "notes_on_the_results": {"doubts": ["The path's start lies 1.07 eV above the surface before the step. No path up to it was converged, so a higher saddle may lie there."]}}, {"sort": "C–O scission", "equation": "CHO₂* → CHO* + O*", "reacting_bonds": {"where_the_path's_search_began": "with the C brought to a Mo atom bonded to ten Mo and one O, for the first molecule that was tried", "bonds_to_break": ["C118–O119"], "pairs_that_the_search_drew_together": ["C118–Mo72"]}, "outcome": "One saddle was found on the path.", "values": [{"quantity": "energy of the highest saddle, from the surface before it", "eV": {"r²SCAN+rVV10": 1.71, "optB88-vdW": 1.69, "rev-vdW-DF2": 1.65, "RPBE": 1.81}, "agreement": "The slab's 3 methods with dispersion agree on the sign, and span 0.06 eV, or 4% of r²SCAN+rVV10's value. RPBE, without dispersion, has the same sign as r²SCAN+rVV10."}, {"quantity": "reaction energy with all the products on the surface, from the surface before it", "eV": {"r²SCAN+rVV10": 1.6, "optB88-vdW": 1.57, "rev-vdW-DF2": 1.55, "RPBE": 1.7}, "agreement": "The slab's 3 methods with dispersion agree on the sign, and span 0.05 eV, or 3% of r²SCAN+rVV10's value. RPBE, without dispersion, has the same sign as r²SCAN+rVV10."}], "states": [{"state": "the saddle", "is": "a saddle", "energy_eV": 1.71, "lengths_Å": {"C118–O119": 1.96, "C118–Mo72": 2.62}, "imaginary_wavenumber_per_cm": 316, "bonded_neighbours_Å": {"Mo72": "O119 1.77, C118 2.62, 10 Mo at 2.71 to 3.29", "C118": "H120 1.08, O117 1.25, Mo71 2.15, Mo72 2.62", "O119": "Mo72 1.77"}, "bader_charges_e": {"Mo72": 0.71, "C118": 0.63, "O119": -0.84}, "work_function_eV": 3.4, "dipole_e_Å": 1.22, "other_bonds_since_the_reactants": "Mo71–C118 formed"}, {"state": "the path's end", "is": "a minimum", "energy_eV": 1.6, "lengths_Å": {"C118–O119": 2.5, "C118–Mo72": 2.9}, "bonded_neighbours_Å": {"Mo72": "O119 1.71, 10 Mo at 2.71 to 3.33", "C118": "H120 1.09, O117 1.23, Mo71 2.09", "O119": "Mo72 1.71"}, "bader_charges_e": {"Mo72": 0.78, "C118": 0.58, "O119": -0.84}, "work_function_eV": 3.39, "dipole_e_Å": 1.22, "other_bonds_since_the_reactants": "Mo71–C118 formed"}]}], "rates": {"about": "Rates are by transition-state theory, from each named method's energies on r²SCAN+rVV10's structures, with a value for each temperature. The spread is the range of the methods' logarithms. rev-vdW-DF2 and optB88-vdW are close kin, so their agreement shows little. Gases are ideal, with their translation, rigid rotation, symmetry number and spin. Calculated vibrations are r²SCAN+rVV10's harmonic ones, of the whole molecule and of the surface's light atoms that it engages. A small imaginary one counts as real, and any under 50 cm⁻¹ is raised to that. Estimated vibrations come from a rule of ours, which turns a gas's rigid motions into soft vibrations and is fitted to calculated ones, so their prefactors are only typical ones. On 919 calculated states, most of them outside that fit, it misses the free energy's thermal part by 12% on average (about 13-fold in a rate at 280 °C), and by far more with bulky ligands, so it's shifted to match a like calculated state where there is one. Every site is taken to cover 0.2 nm², to match the calculated one, to ignore its neighbours and to trap each molecule that strikes it while it's empty. Desorption follows from that by detailed balance. “At once” marks a constant over kT/h, about 10¹³ s⁻¹, where this theory fails and no spread is given. A reaction's rate is how fast an unreacted site is converted for good, if that were its only reaction. A product can fall back until its by-product leaves, or until a further step uses it up, which is assumed to take a second. Only the time that a site spends unreacted is counted, so a rate can exceed that step's. A layer's group that leaves as a molecule counts as lost only once it's in the gas. Tunnelling, other conformers and a weakly bound molecule's free gliding are left out, so the spread isn't the whole error. These are single steps on an ideal face, and not rates of growth.", "celsius": [150, 250, 350, 450], "reactions": [{"equation": "CHO₂* → H* + CO₂", "vibrations": "calculated", "over_its_transition_state": {"log10_prefactor_per_second_at_250_C": 13.7, "arrhenius_activation_energy_eV_at_250_C": {"r²SCAN+rVV10": 1.43, "rev-vdW-DF2": 1.34, "optB88-vdW": 1.43}, "log10_rate_constant_per_second": {"r²SCAN+rVV10": [-3.3, 0.0, 2.2, 3.8], "rev-vdW-DF2": [-2.3, 0.8, 2.9, 4.4], "optB88-vdW": [-3.3, -0.1, 2.1, 3.8], "spread": [1.0, 0.9, 0.8, 0.6]}}, "log10_reverse_rate_constant_per_second": {"r²SCAN+rVV10": [3.2, 5.2, 6.6, 7.6], "rev-vdW-DF2": [5.4, 7.0, 8.1, 8.9], "optB88-vdW": [5.8, 7.3, 8.4, 9.1], "spread": [2.6, 2.1, 1.8, 1.5]}, "desorption_of_its_by_product": {"log10_prefactor_per_second_at_250_C": 17.0, "arrhenius_activation_energy_eV_at_250_C": {"r²SCAN+rVV10": 1.29, "rev-vdW-DF2": 1.02, "optB88-vdW": 1.01}, "log10_rate_constant_per_second": {"r²SCAN+rVV10": [1.6, 4.5, 6.5, 7.9], "rev-vdW-DF2": [4.8, 7.2, 8.7, 9.8], "optB88-vdW": [5.0, 7.3, 8.8, 9.9], "spread": [3.4, 2.8, 2.3, 2.0]}}, "log10_rate_per_site_per_second_if_it_were_the_only_reaction": {"r²SCAN+rVV10": [-4.9, -0.8, 1.8, 3.6], "rev-vdW-DF2": [-2.9, 0.6, 2.8, 4.3], "optB88-vdW": [-4.2, -0.4, 2.0, 3.7], "spread": [2.0, 1.4, 1.0, 0.7]}}, {"equation": "CHO₂* → CHO* + O*", "note": "By r²SCAN+rVV10 at 150 °C its product mostly falls back, so its rate rests on the assumed further step, and would be higher if that is quicker, as when its parts move apart on the metal or one of them desorbs.", "vibrations": "calculated and estimated", "over_its_transition_state": {"log10_prefactor_per_second_at_250_C": 13.1, "log10_rate_constant_per_second": {"r²SCAN+rVV10": [-6.7, -2.9, -0.3, 1.5], "rev-vdW-DF2": [-6.0, -2.3, 0.1, 1.9], "optB88-vdW": [-6.5, -2.7, -0.2, 1.7], "spread": [0.7, 0.6, 0.4, 0.4]}}, "log10_rate_per_site_per_second_if_it_were_the_only_reaction": {"r²SCAN+rVV10": [-18.4, -14.9, -12.6, -10.9], "rev-vdW-DF2": [-17.7, -14.4, -12.2, -10.5], "optB88-vdW": [-18.0, -14.6, -12.3, -10.7], "spread": [0.7, 0.5, 0.4, 0.4]}}]}, "notes_on_the_results": {"doubts": ["In CHO₂* → CHO* + O* nothing was followed to the gas. Its products lie where the path ended, which may be far above their lowest places. So the molecule may decompose nearly as fast as it crosses that top."]}, "run_times": ["r²SCAN+rVV10 relaxation, with the learned potential PET-MAD choosing the steps, 2 runs (129 to 132 atoms): 351 to 386 s each on 16 vCPUs (Intel Xeon).", "r²SCAN+rVV10 single point, with a search for lower electronic states, 8 runs (129 to 132 atoms): 938 to 3,314 s each on 16 vCPUs (AMD EPYC, Intel Xeon).", "search for the step's paths with the learned potential PET-MAD and D3(BJ), 2 runs (132 atoms): 1,131 to 2,995 s each on 32 vCPUs (AMD EPYC).", "r²SCAN+rVV10 search for saddles and their ends in the DFT code, with the learned potential PET-MAD choosing the steps, 2 runs (132 atoms): 2,126 to 2,757 s each on 16 vCPUs (AMD EPYC, Intel Xeon).", "r²SCAN+rVV10 relaxation of a molecule in the DFT code, with the learned potential PET-MAD choosing the steps (3 atoms): 46 s on 8 vCPUs (Intel Xeon).", "r²SCAN+rVV10 single point of a molecule in the DFT code, with a search for lower electronic states (3 atoms): 47 s on 8 vCPUs (Intel Xeon).", "rev-vdW-DF2 single point of a molecule in the DFT code, with a search for lower electronic states (3 atoms): 37 s on 8 vCPUs (Intel Xeon).", "optB88-vdW single point of a molecule in the DFT code, with a search for lower electronic states (3 atoms): 37 s on 8 vCPUs (Intel Xeon).", "RPBE single point of a molecule in the DFT code, with a search for lower electronic states (3 atoms): 19 s on 8 vCPUs (Intel Xeon).", "rev-vdW-DF2 single point, with a search for lower electronic states (132 atoms): 894 s on 16 vCPUs (Intel Xeon).", "optB88-vdW single point, with a search for lower electronic states (132 atoms): 2,047 s on 16 vCPUs (Intel Xeon).", "RPBE single point, with a search for lower electronic states (132 atoms): 872 s on 16 vCPUs (Intel Xeon).", "rev-vdW-DF2 single points on 3 structures in the DFT code, with a search for lower electronic states (132 atoms): 2,545 s on 16 vCPUs (Intel Xeon).", "optB88-vdW single points on 3 structures in the DFT code, with a search for lower electronic states (132 atoms): 1,671 s on 16 vCPUs (AMD EPYC).", "RPBE single points on 3 structures in the DFT code, with a search for lower electronic states (132 atoms): 2,734 s on 16 vCPUs (Intel Xeon).", "rev-vdW-DF2 single points on 2 structures in the DFT code, with a search for lower electronic states (132 atoms): 1,982 s on 16 vCPUs (Intel Xeon).", "optB88-vdW single points on 2 structures in the DFT code, with a search for lower electronic states (132 atoms): 2,050 s on 16 vCPUs (Intel Xeon).", "RPBE single points on 2 structures in the DFT code, with a search for lower electronic states (132 atoms): 1,833 s on 16 vCPUs (Intel Xeon).", "r²SCAN+rVV10 force constants by finite differences in the DFT code, 7 runs (129 to 132 atoms): 260 to 2,727 s each on 16 vCPUs (AMD EPYC, Intel Xeon).", "r²SCAN+rVV10 force constants by finite differences in the DFT code (3 atoms): 157 s on 8 vCPUs (Intel Xeon)."]}